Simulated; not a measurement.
{"formula": "LaYCo2Si2", "space_group": "P4mm", "property": "magnetic ordering temperature, exchange couplings and magnons", "method": {"name": "r²SCAN linear response, with a classical Monte Carlo", "program": "The DFT code and UppASD 6.0.2"}, "notes": ["These values belong to the calculated collinear order, which may well not be the real one, and another order would have others.", "The spins are turned slightly, with all the electrons free to relax, and the energy is mapped on E = −Σ J e·e over pairs of unit vectors, so a positive J favours parallel spins.", "The Curie–Weiss temperature is much rougher than an ordering temperature, and can have the wrong sign where couplings compete.", "A coupling's neighbours are the number of such pairs that an atom of its first site has, on average.", "The remaining notes are on the crystal's structure and ground state.", "r²SCAN can give a metal moments that are too large, or that the real one lacks, and can choose the wrong order."], "caution": "Some of these results are doubtful; see the notes after them.", "structure": {"cell": {"a": 4.032, "c": 6.97}, "sites": [["La", "1a", 0, 0, 0], ["Y", "1b", 0.5, 0.5, 0.3839], ["Co", "2c", 0.5, 0, 0.674], ["Si", "1a", 0, 0, 0.5021], ["Si", "1b", 0.5, 0.5, 0.8408]], "relaxed_in": "r²SCAN", "starting_structure": "a calculated one from the Open Quantum Materials Database"}, "values": {"neel_temperature_K": 55, "mean_field_temperature_K": 86, "curie_weiss_temperature_K": -77, "model_keeps_the_order": true, "magnon_bandwidth_meV": 392, "fastest_magnon_speed_km_per_s": 100, "slowest_magnon_speed_km_per_s": 34, "mean_spins_with_what_they_induce_μB": {"Co": 0.57}, "chief_couplings": [{"pair": "Co–Co", "distance_Å": 2.85, "neighbours": 2, "spins": "opposed", "J_meV": -15.4}, {"pair": "Co–Co", "distance_Å": 2.85, "neighbours": 2, "spins": "parallel", "J_meV": 15.2}, {"pair": "Co–Co", "distance_Å": 4.03, "neighbours": 2, "spins": "opposed", "J_meV": -4.8}, {"pair": "Co–Co", "distance_Å": 4.03, "neighbours": 2, "spins": "opposed", "J_meV": -2.7}, {"pair": "Co–Co", "distance_Å": 5.7, "neighbours": 2, "spins": "parallel", "J_meV": 3.6}, {"pair": "Co–Co", "distance_Å": 5.7, "neighbours": 2, "spins": "parallel", "J_meV": 0.5}, {"pair": "Co–Co", "distance_Å": 6.38, "neighbours": 4, "spins": "opposed", "J_meV": -1.4}, {"pair": "Co–Co", "distance_Å": 6.38, "neighbours": 4, "spins": "parallel", "J_meV": -0.9}, {"pair": "Co–Co", "distance_Å": 8.06, "neighbours": 12, "spins": "67% opposed", "J_meV": {"from": -1.2, "to": 0.2}}, {"pair": "Co–Co", "distance_Å": 9.01, "neighbours": 16, "spins": "half opposed", "J_meV": {"from": -0.6, "to": 0.3}}]}, "ground_state": {"method": "r²SCAN", "program": "dft", "energy_above_hull_meV_per_atom": null, "magnetic_order": "antiferromagnetic", "kind_of_order_is_decided_in_this_method": false}, "notes_on_the_results": {"notes": ["With all its spins parallel, the crystal lies 1.5 meV per spin above this order in r²SCAN, which is far less than in the model. So its spins don't follow the model, and none of these values can be relied on.", "In this calculation it is a metal.", "All of one atom's couplings add up to: Co +84.9 meV. In such a sum each counts as positive where it favours this order. The model fades them out between 12 and 24 Å, and each sum is of the faded ones, though the chief couplings are given whole. Pairs that the crystal's symmetry relates have different couplings in this order, which no Heisenberg model on a rigid lattice would give. One cause may be that the order strains the cell, so that the pairs' lengths differ from those listed by up to 0.07 Å. The couplings are therefore averaged for all but the magnons, and then add up to: Co +22.2 meV. In the model, parallel spins lie 21 meV per spin above this order, with the structure held.", "In the model this order is stable against every small turn, so no spiral, canting or other order lies lower.", "Moments this small change their size as they turn, which the model leaves out, so the temperatures may be wrong by a factor of two or more. Couplings that oppose this order cancel 38% of those that favour it. The Monte Carlo's figure is sensitive to errors in that share.", "The magnons are from linear spin-wave theory without anisotropy. The higher magnons would be broadened by the electrons' spin flips. The model holds these small moments at a fixed size, so its magnons may be far off.", "The response is on a k-mesh of 432 points, with a smearing of 0.1 eV.", "A metal's distant couplings converge slowly. In our test on 142 metals of up to 16 atoms, by the force theorem, a k-mesh 1.5 times as fine, with the couplings faded out by 36 Å, changed the mean-field temperature by a median 1%. It changed those stiffnesses and magnon speeds that we would give as values by a median 3%, and one in ten by over 14%, and it reversed the order's stability against small turns in 9 of the metals.", "The remaining notes are on the crystal's structure and ground state.", "The energy above the hull isn't given, since it didn't pass our checks.", "The magnetic order is undecided, since the lowest states are too close to rank with confidence.", "In its magnetic order, a distortion strains the crystal by up to 1.0%, which is averaged out in the structure that is given."]}, "run_times": {"this_property": ["r²SCAN single point (12 atoms, 72 k-points, spin-polarised, light settings): 20 s on 4 vCPUs (AMD EPYC).", "r²SCAN single point with exchange couplings (12 atoms, 432 k-points, spin-polarised): 13 min on 16 vCPUs (Intel Xeon).", "UppASD, classical Heisenberg Monte Carlo temperature scan with the model's ground state and spin waves (4 spins and 2,044 couplings per cell, supercells of some thousands of spins): 5.8 min on 2 vCPUs (Intel Xeon).", "Together these used 3.7 vCPU-hours."]}}